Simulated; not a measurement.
{"formula": "PdSiS3", "space_group": "C2/m", "property": "refractive index and optical absorption", "method": {"name": "r²SCAN+rVV10 by independent particles, moved to HSE06's gap, without excitons, local fields, phonons or spin–orbit coupling", "program": "dft", "known_error": "In our tests on 54 crystals with direct gaps over 1.2 eV, it missed the refractive index measured below the gap by 3% on average, while Abbe numbers were about a quarter too high, and absorption near the edge was often only half the measured."}, "notes": ["Local fields would lower the index and the absorption most for light polarised perpendicular to its chains.", "The onsets share the error of HSE06's gap. In our tests on nine compounds of Pd, Pt or Ir without moments, none an oxide, fluoride or chloride, HSE06 missed the measured gap by 0.3 eV on average, either way.", "Coordinates of k are in the reciprocal axes of the conventional cell.", "The remaining notes are on the crystal's structure and ground state.", "The gap in r²SCAN+rVV10 is typically 20 to 30% too narrow, by our tests."], "values": {"refractive_index_at_long_wavelengths": 2.59, "electronic_permittivity": 6.71, "refractive_index_at_589_nm": 2.81, "refractive_index_at_589_nm_by_polarisation": {"at 7° from a": 2.4, "nearly perpendicular to the ab plane": 2.99, "along b": 3.0}, "birefringence_at_long_wavelengths": 0.484, "birefringence_at_589_nm": 0.596, "abbe_number": null, "onset_of_direct_absorption_at_1_per_μm_eV": 2.71, "onset_above_band_gap_eV": 0.37, "onset_of_direct_absorption_at_10_per_μm_eV": 3.04, "direct_absorption_at_589_nm_per_μm": 0, "efficiency_of_an_ideal_solar_cell_0.5_μm_thick_by_direct_absorption_percent": 7.4}, "structure": {"cell": {"a": 14.015, "b": 3.403, "c": 9.081, "beta": 106.8}, "sites": [["Pd", "4i", 0.1103, 0, 0.4735], ["Si", "4i", 0.4153, 0, 0.196], ["S", "4i", 0.1262, 0, 0.9548], ["S", "4i", 0.3251, 0, 0.3495], ["S", "4i", 0.4264, 0, 0.71]], "relaxed_in": "r²SCAN+rVV10", "starting_structure": "a calculated one, made by putting other elements into a structure from the Materials Project or the Crystallography Open Database and relaxing it with the learned potential PET-OMat"}, "ground_state": {"method": "r²SCAN+rVV10", "program": "dft", "energy_above_hull_meV_per_atom": 16, "magnetic_order": "none"}, "notes_on_the_results": {"notes": ["Every transition is moved up by 1.00 eV, which makes the least direct gap 2.63 eV, as in HSE06. The band gap in HSE06 is 2.33 eV, and without phonons nothing is absorbed between the two.", "The transition across r²SCAN+rVV10's least direct gap, at a point near k = (0.2, 0.2, −0.53), is forbidden or nearly so: its Kane energy 2|p|²/m is under 0.01 eV. The first transition at that point whose mean Kane energy is 1 eV or more lies 0.37 eV higher.", "Some polarisation reaches 1 per μm at 2.69 eV, and at 2.83 eV all of them do, a spread of 0.14 eV. The first polarisation lies along c and the last along b, 90° apart.", "Up to 10 eV, the mean ε₂, smoothed, has peaks of 11 at 4.2 eV, 5.9 at 5.9 eV and 8.3 at 7.3 eV.", "The mean index rises by 0.2446 from 656 to 486 nm, for an Abbe number of 7.4, which doesn't count, since the crystal absorbs at or near those wavelengths.", "Sunlight (AM1.5G) offers 8.4 mA/cm² above the band gap of 2.33 eV, of which a film 500 nm thick on a mirror, with no reflection at its front, absorbs 4.0 by direct transitions. With only the radiative loss of a perfect absorber with that gap, a film's efficiency would be 7.4%."]}, "run_times": {"this_property": ["HSE06 single point with band energies (10 atoms, 81 k-points, bands at 9 k-points): 18 s on 16 vCPUs (AMD EPYC).", "r²SCAN+rVV10 single point with independent-particle optics, 2 runs (10 atoms, 96 k-points): 24 s (1 k-point for the optics, 27 empty bands) and 4.6 min (50 empty bands) on 4 vCPUs (AMD EPYC).", "Together these used 25 vCPU-minutes."]}}